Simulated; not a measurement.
{"formula": "Sc6Pd2Si", "space_group": "P-62m", "property": "relaxed structure and formation energy", "method": {"name": "r²SCAN", "program": "dft", "known_error": "On alloys and other crystals with few anions or none in our tests, it missed measured formation enthalpies by 0.05 eV per atom and volumes by 1.5% on average. Its competing phases and elements may have used any of our builds. Put on one zero, their energies agreed within 0.13 meV per atom in nine of ten, but about one magnetic run in fifty ended in another state."}, "notes": ["A learned potential took the relaxation's first steps, and DFT finished it. No distortion of lower symmetry was looked for, except any that an order of spins or orbitals brings, so the crystal may be unstable against one.", "The hull is built from a list of measured and predicted phases of these elements, in the same method. Most of those were relaxed by a learned potential and then loosely by DFT, which in a few left the potential's cell as it was.", "In our tests the cohesive energies of 22 transition metals missed by 0.4 eV per atom on average, and a compound carries its elements' errors in proportion.", "The states at the Fermi level are averaged over about 0.1 eV.", "A label such as Sc1 counts that element's sites, in the structure's order.", "The formation energy is relative to hcp Sc (ferromagnetic in r²SCAN, unlike the real metal; the moments lower that metal by about 40 meV per Sc atom), fcc Pd (ferromagnetic in r²SCAN, unlike the real metal; the moments lower that metal by about 10 meV per Pd atom) and diamond Si.", "Our list of phases has no other structure of this formula, so none was compared.", "r²SCAN can give a metal moments that are too large, or that the real one lacks, and can choose the wrong order."], "values": {"formation_energy_eV_per_atom": -0.589, "energy_above_hull_meV_per_atom": 92, "cohesive_energy_eV_per_atom": 4.7, "band_gap_eV": 0.0, "states_at_fermi_level_per_eV_per_atom": 0.48, "unenhanced_sommerfeld_coefficient_mJ_per_K2_per_mol_of_atoms": 1.12, "density_g_per_cm3": 4.59, "volume_Å3_per_atom": 20.54, "magnetic_order": "antiferromagnetic", "kind_of_order_is_decided_in_this_method": true, "net_moment_μB_per_formula_unit": 0.0, "dimensions_of_bonding": 3, "is_polar": false, "nearest_neighbours_Å": {"Sc–Pd": 2.72, "Sc–Si": 2.77}, "neighbours": {"Sc1": "2 Pd at 2.72 Å, 2 Si at 2.77 Å and 8 Sc (2 at 3.20, 2 at 3.24 and 4 at 3.26 Å) [distorted cuboctahedron]", "Sc2": "1 Si at 2.89 Å, 4 Pd at 3.01 Å and 6 Sc (2 at 3.20 and 4 at 3.26 Å)", "Pd": "9 Sc (3 at 2.72 and 6 at 3.01 Å)", "Si": "9 Sc (6 at 2.77 and 3 at 2.89 Å) [tricapped trigonal prism]"}, "lowest_mixture_of_other_formulas": [{"formula": "Sc2Pd", "space_group": "Fd-3m", "share_of_atoms": 0.667, "formation_energy_eV_per_atom": -0.662, "structure_is_from": "the Materials Project"}, {"formula": "Sc5Si3", "space_group": "P6_3/mcm", "share_of_atoms": 0.296, "formation_energy_eV_per_atom": -0.81, "structure_is_from": "the Materials Project"}, {"formula": "Sc", "share_of_atoms": 0.037}], "energy_above_that_mixture_meV_per_atom": 92}, "structure": {"cell": {"a": 7.228, "c": 4.086}, "sites": [["Sc", "3f", 0.2588, 0, 0], ["Sc", "3g", 0.6002, 0, 0.5], ["Pd", "2c", "1/3", "2/3", 0], ["Si", "1b", 0, 0, 0.5]], "relaxed_in": "r²SCAN", "before_relaxation": {"source": "a calculated one from the Open Quantum Materials Database", "space_group": "P-62m", "cell": {"a": 7.328, "c": 3.958}, "sites": [["Sc", "3f", 0.2598, 0, 0], ["Sc", "3g", 0.602, 0, 0.5], ["Pd", "2c", "1/3", "2/3", 0], ["Si", "1b", 0, 0, 0.5]]}}, "run_times": {"relaxation_and_ground_state": ["The learned potential PET-MAD, first guess at the structure, which DFT may not use (9 atoms): 11 s on 4 vCPUs (Intel Xeon).", "r²SCAN single point, 13 runs (9 atoms): from 15 s (225 k-points, light settings) to 95 s (588 k-points, spin-polarised) on 4 vCPUs (Intel Xeon), summing to 11 min.", "r²SCAN single point, 6 runs (spin-polarised): from 16 s (9 atoms, 225 k-points, light settings) to 2.0 min (18 atoms, 162 k-points, light settings) on 16 vCPUs, summing to 5.1 min.", "r²SCAN relaxation, 2 runs (spin-polarised): 11 s (9 atoms, 225 k-points, 4 steps) and 58 s (18 atoms, 135 k-points, 5 steps) on 16 vCPUs.", "r²SCAN single point with band energies (18 atoms, 294 k-points, bands at 72 k-points, spin-polarised): 38 s on 16 vCPUs (AMD EPYC).", "Together these used 2.6 vCPU-hours."]}}